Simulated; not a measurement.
{"formula": "AlH3", "space_group": "Cmcm", "property": "refractive index and optical absorption", "method": {"name": "r²SCAN by independent particles, moved to HSE06's gap, without excitons, local fields, phonons or spin–orbit coupling", "program": "dft", "known_error": "In our tests on 54 crystals with direct gaps over 1.2 eV, it missed the refractive index measured below the gap by 3% on average, while Abbe numbers were about a quarter too high, and absorption near the edge was often only half the measured."}, "notes": ["Coordinates of k are in the reciprocal axes of the conventional cell.", "The remaining notes are on the crystal's structure and ground state.", "The gap in r²SCAN is typically 20 to 30% too narrow, by our tests."], "values": {"refractive_index_at_long_wavelengths": 1.86, "electronic_permittivity": 3.44, "refractive_index_at_589_nm": 1.9, "refractive_index_at_589_nm_by_polarisation": {"along a": 1.91, "along b": 1.9, "along c": 1.91}, "birefringence_at_long_wavelengths": 0.007, "birefringence_at_589_nm": 0.007, "abbe_number": 26, "onset_of_direct_absorption_at_1_per_μm_eV": 5.57, "onset_above_band_gap_eV": 1.51, "onset_of_direct_absorption_at_10_per_μm_eV": 5.87, "direct_absorption_at_589_nm_per_μm": 0, "efficiency_of_an_ideal_solar_cell_0.5_μm_thick_by_direct_absorption_percent": 0.0}, "structure": {"cell": {"a": 6.475, "b": 11.053, "c": 6.55}, "sites": [["Al", "4a", 0, 0, 0], ["Al", "8d", 0.25, 0.25, 0], ["H", "4c", 0, 0.0436, 0.25], ["H", "8f", 0, 0.2858, 0.0554], ["H", "8g", 0.2064, 0.7143, 0.25], ["H", "16h", 0.1907, 0.1024, 0.5499]], "relaxed_in": "r²SCAN", "starting_structure": "a calculated one from the Materials Project"}, "ground_state": {"method": "r²SCAN", "program": "dft", "energy_above_hull_meV_per_atom": 0, "magnetic_order": "none"}, "notes_on_the_results": {"notes": ["Every transition is moved up by 0.51 eV, which makes the least direct gap 4.49 eV, as in HSE06. The band gap in HSE06 is 4.06 eV, and without phonons nothing is absorbed between the two.", "The transition across r²SCAN's least direct gap, at a point near k = (0.67, 0, 0.07), is forbidden or nearly so: its Kane energy 2|p|²/m is under 0.01 eV. The first transition at that point whose mean Kane energy is 1 eV or more lies 1.68 eV higher.", "Direct absorption that is under 1 per μm, but can still matter in a thick piece, begins at the least direct gap of 4.49 eV.", "Some polarisation reaches 1 per μm at 5.49 eV, and at 5.65 eV all of them do, a spread of 0.16 eV. By axis, it is first reached at 5.56 eV along a, 5.49 eV along b and 5.65 eV along c.", "Up to 11 eV, the mean ε₂, smoothed, has peaks of 8.8 at 7.0 eV and 5.7 at 9.1 eV.", "The onsets share the error of HSE06's gap. In our tests on crystals other than halides to which it gave 4 to 6 eV, HSE06 missed 14 measured band gaps by 0.4 eV on average, nearly always too narrow, and 28 edges of absorption by as much, either way."]}, "run_times": {"this_property": ["HSE06 single point with band energies (24 atoms, 3×3×3 k-mesh, bands at 4 k-points): 13 s on 16 vCPUs (AMD EPYC).", "r²SCAN single point with independent-particle optics, 2 runs (24 atoms, 72 k-points): 8 s (1 k-point for the optics, 37 empty bands) and 89 s (58 empty bands) on 4 vCPUs (AMD EPYC).", "Together these used 9.9 vCPU-minutes."]}}